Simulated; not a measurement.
{"formula": "Ni7CuZn4", "space_group": "P-1", "property": "plasma frequency and Fermi velocity", "method": {"name": "r²SCAN", "program": "The DFT code and BoltzTraP2 26.3.1", "known_error": "In our tests on 28 metals, its plasma frequencies missed the measured ones by 13% in the median and were mostly too high, most of all in the magnets Fe and FeSn, at 1.7 and 2.6 times the measured."}, "notes": ["The sums over the Fermi surface are at 300 K, without spin–orbit coupling. The plasma frequency is Drude's, unscreened. All electrons are taken to have one mean free path λ, which isn't calculated. Correlations that make electrons heavier are left out.", "These are the figures of the magnetic order that is given, and can change much with that order."], "caution": "Some of these results are doubtful; see the notes after them.", "structure": {"cell": {"a": 4.38, "b": 5.016, "c": 6.639, "alpha": 78.89, "beta": 71.33, "gamma": 89.72}, "sites": [["Ni", "1a", 0, 0, 0], ["Ni", "2i", 0.1718, 0.4169, 0.3305], ["Ni", "2i", 0.3303, 0.834, 0.6683], ["Ni", "2i", 0.4976, 0.7486, 0.9967], ["Cu", "1c", 0, 0.5, 0], ["Zn", "2i", 0.1733, 0.9217, 0.329], ["Zn", "2i", 0.3276, 0.3364, 0.6701]], "relaxed_in": "r²SCAN", "starting_structure": "a calculated one from the Alexandria database"}, "values": {"plasma_frequency_eV": 4.38, "rms_fermi_velocity_1e5_m_per_s": 3.42, "resistivity_times_mean_free_path_1e-16_ohm_m2": 10.5, "lowest_plasma_frequency_eV": 4.15, "highest_plasma_frequency_eV": 4.58, "resistivity_times_mean_free_path_along_best_axis_1e-16_ohm_m2": 9.58, "resistivity_times_mean_free_path_along_worst_axis_1e-16_ohm_m2": 11.9, "spin_polarisation_of_current_percent": 50}, "ground_state": {"method": "r²SCAN", "program": "dft", "energy_above_hull_meV_per_atom": 64, "magnetic_order": "ferromagnetic", "kind_of_order_is_decided_in_this_method": false}, "notes_on_the_results": {"notes": ["The plasma frequency is 4.58 eV at 13° from a, 4.41 at 21° from [11−1] and 4.15 at 8° from [1−1−1], with a root mean square of 4.38.", "The resistivity times λ is 9.58 × 10⁻¹⁶ Ω m² at 13° from [11−1], 10.3 at 20° from a and 11.9 at 7° from [1−1−1], with a harmonic mean of 10.5.", "The mean plasma frequency is 3.80 eV for the majority spin and 2.19 eV for the minority spin, which add in squares. In these sums the two spins have 0.25 and 0.46 states per eV and atom, with root-mean-square velocities of 5.02 and 2.12 × 10⁵ m/s. With one relaxation time, the current's spin polarisation is 50%, in favour of the majority spin.", "A check of the slopes at some points suggests that the interpolation makes the plasma frequency about 6% too low.", "The remaining notes are on the crystal's structure and ground state.", "The magnetic order is undecided, since the lowest states are too close to rank with confidence. DFT often gives a metal weak moments that the real one lacks, so this one's may not be real."]}, "run_times": {"this_property": ["r²SCAN single point with band energies, 56 runs (12 atoms, 768 k-points, spin-polarised): from 45 s (bands at 460 k-points) to 2.9 min (bands at 458 k-points) on 16 vCPUs, summing to 93 min.", "BoltzTraP2, band interpolation and Boltzmann transport, 3 runs (12 atoms): from 11 s (16 bands, 272 irreducible k-points) to 27 s (17 bands, 2,270 irreducible k-points) on 4 vCPUs (AMD EPYC), summing to 54 s.", "BoltzTraP2, band interpolation and Boltzmann transport, 2 runs (12 atoms, 17 bands): 96 s (6,410 irreducible k-points) and 6.9 min (13,796 irreducible k-points) on 32 vCPUs (AMD EPYC).", "Together these used 29 vCPU-hours."]}}